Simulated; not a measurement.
{"formula": "CsTmZnTe3", "space_group": "Cmcm", "property": "relaxed structure and ground state", "method": {"name": "revPBE+D3", "program": "our DFT code", "in_general": "The crystal is relaxed with density functional theory in our DFT code, a plane-wave PAW code, using revPBE+D3, with spin. That is revPBE, a GGA functional, with the D3(BJ) correction for dispersion forces. DFT starts from a learned potential's guess (PET-MAD or PET-OMat) where that lies near the starting structure, and from the starting structure too where the guess goes far. A few collinear magnetic orders are tried wherever a moment survives, and the relaxation keeps the starting symmetry unless such an order lowers it. All this is at 0 K, for perfectly ordered crystals, without zero-point energy, spin–orbit coupling or a Hubbard U.", "caveats": ["Holding 4f in the core can leave false steps in formation energy against La and Lu, which keep it in the valence. We haven't measured them in revPBE+D3. A frozen 4f shell overstates the lanthanides' contraction. In our r²SCAN tests against measured cells, insulators' volumes were typically 2% too large with Pr or Nd and 1 to 2% too small with Dy to Tm, against 0.5% too large with Y, La or Lu.", "Spin–orbit coupling, which is left out, may narrow this gap. In our tests on 257 tellurides, pooled over methods from PBE and r²SCAN to hybrids and G₀W₀, it took 0.2 eV off the gap in the median, and up to 0.6.", "Our PAW files hold the 4f electrons of Tm in the core, as those of a trivalent ion, so its 4f moments and levels are left out unless a method treats that shell by name."]}, "notes": ["Tm is calculated as trivalent, with its 4f electrons held in the core, so their moment and levels are left out. Its PAW file is pslibrary's, regenerated by Quantum ESPRESSO 7.5's atomic code with an added f projector that was set by agreement with VASP.", "Holding 4f in the core can leave false steps in formation energy against La and Lu, which keep it in the valence. We haven't measured them in revPBE+D3. A frozen 4f shell overstates the lanthanides' contraction. In our r²SCAN tests against measured cells, insulators' volumes were typically 2% too large with Pr or Nd and 1 to 2% too small with Dy to Tm, against 0.5% too large with Y, La or Lu."], "values": {"volume_Å3_per_atom": 34.21, "density_g_per_cm3": 6.07, "formation_energy_eV_per_atom": -1.029, "band_gap_eV": 1.37, "least_direct_gap_eV": 1.37, "magnetic_order_without_4f_moments": "none"}, "structure": {"cell": {"a": 4.301, "b": 16.73, "c": 11.411}, "sites": [["Cs", "4c", 0, 0.2537, 0.25], ["Tm", "4a", 0, 0, 0], ["Zn", "4c", 0, 0.5395, 0.25], ["Te", "4c", 0, 0.9395, 0.25], ["Te", "8f", 0, 0.3771, 0.5528]], "relaxed_in": "revPBE+D3", "starting_structure": "a measured one from the Crystallography Open Database", "before_relaxation": {"space_group": "Cmcm", "cell": {"a": 4.347, "b": 16.712, "c": 11.516}, "sites": [["Cs", "4c", 0, 0.2551, 0.25], ["Tm", "4a", 0, 0, 0], ["Zn", "4c", 0, 0.5396, 0.25], ["Te", "4c", 0, 0.9411, 0.25], ["Te", "8f", 0, 0.3784, 0.5545]]}}, "measured": ["Measured at 153 K: a = 4.347 Å, b = 16.712 Å and c = 11.516 Å (Yao et al., Inorganic Chemistry, 2004; COD 4312037). The relaxed volume is 1.9% smaller. In the measured cell, the relaxed fractional coordinates put every atom within 0.03 Å of its measured place."], "notes_on_the_results": {"notes": ["Relaxed CsTmZnTe₃: space group Cmcm, 12 atoms in the primitive cell, 34.21 Å³ per atom, 6.07 g/cm³", "Neighbours: Cs has 8 Te (2 at 3.78, 4 at 3.80 and 2 at 4.02 Å). Tm has 6 Te (2 at 3.03 and 4 at 3.04 Å) [TmTe₆ octahedron]. Zn has 4 Te (2 at 2.65 and 2 at 2.72 Å) [ZnTe₄ tetrahedron, angles 104 to 116°]. Te1 has 2 Zn at 2.72 Å (104° apart), 2 Tm at 3.03 Å and 2 Cs at 3.78 Å. Te2 has 1 Zn at 2.65 Å, 2 Tm at 3.04 Å and 3 Cs (2 at 3.80 and 1 at 4.02 Å). The shortest Tm–Zn distance is 3.63 Å.", "Formation energy: −1.029 eV per atom, from bcc Cs (space group Im-3m), hcp Tm (space group P6_3/mmc), hcp Zn (space group P6_3/mmc) and trigonal Te (space group P3_121).", "Magnetism: no moments survive from a start with parallel spins. Tm's 4f moment is left out, since its 4f electrons are held in the core.", "Band gap (revPBE+D3): 1.37 eV, direct, at Γ. Spin–orbit coupling, which is left out, may narrow this gap. In our tests on 257 tellurides, pooled over methods from PBE and r²SCAN to hybrids and G₀W₀, it took 0.2 eV off the gap in the median, and up to 0.6."]}, "run_times": {"this_calculation": ["Our DFT code, revPBE+D3 single point, 2 runs (12 atoms): 18 s (120 k-points) and 31 s (24 k-points, spin-polarised) on 4 vCPUs (Intel Xeon).", "Our DFT code, revPBE+D3 relaxation (12 atoms, 24 k-points, 11 steps): 1.7 min on 4 vCPUs (Intel Xeon).", "Our DFT code, revPBE+D3 single point with band energies, 2 runs (12 atoms, 24 k-points): 11 s (bands at 8 k-points) and 26 s (bands at 49 k-points) on 4 vCPUs (Intel Xeon).", "s-dftd3, D3 dispersion energies at several volumes (12 atoms): 1 s on 4 vCPUs (AMD EPYC).", "Together these used 13 vCPU-minutes."]}}